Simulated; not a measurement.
{"formula": "Mn4P6N12S", "space_group": "I-43m", "property": "lattice thermal conductivity", "of": {"temperature_K": 300}, "method": {"name": "the phonons' Boltzmann equation with three-phonon, four-phonon and isotope scattering but none by spins, and wave-like tunnelling between branches, on forces from r²SCAN", "program": "The DFT code, phono3py 4.13 and FourPhonon 1.3, with our own scripts for the force constants and the isotopes' scattering", "known_error": "In our test of r²SCAN near 300 K on 44 crystals that are bonded in three dimensions, it lay typically 13% above single crystals' measured values and 50% above polycrystals', and one in ten was off by a factor of 2. None of those was a metal or a magnet, or held hydrogen. Our tests used an earlier version of our scripts."}, "notes": ["The conductivity is a mean over directions, for the perfect lattice as it is at 0 K, whether or not that survives to this temperature.", "The force constants were fitted to the forces in 48 randomly displaced supercells, with Born charges found by perturbation theory with PBEsol+U, on the crystal as relaxed in that, with a U of 3.9 eV on Mn.", "The strongest bonds set the cubic forces' share, which says little of a loosely held atom.", "The carriers' medians are weighted by the heat that each mode carries, and that of the free path needn't be the product of the other two. These medians follow whichever modes still carry the heat, so more scattering can raise them.", "Branches are counted from the lowest at each wavevector.", "The phonons' mesh has 343 wavevectors, and a listed mode's share of the heat is that of all its equivalent wavevectors together. The modes nearest Γ also stand for the longer waves that the mesh misses, so their shares, and those of the lowest frequencies, depend on the mesh.", "Tunnelling between branches is in the conductivity, and is left out of the shares of the heat and of the medians.", "The crystal is taken as perfectly ordered, and any mixing of its elements on one kind of site, as in a solid solution, would usually lower the conductivity, and greatly if their masses differ widely.", "The heat capacity and the diffusivity too are the vibrations' alone.", "Wavevectors q are in the reciprocal axes of the conventional cell.", "The remaining notes are on the crystal's structure and ground state.", "r²SCAN can choose the wrong magnetic order, or give one to a crystal that really has none."], "caution": "The crystal's structure or ground state is in some doubt; see the notes after the results.", "values": {"conductivity_W_per_m_K": 26, "isotopically_pure_conductivity_W_per_m_K": 26, "conductivity_in_100_nm_grains_W_per_m_K": 7.9, "frequency_below_which_heat_is_carried_in_100_nm_grains_cm-1": {"50%": 98, "90%": 414}, "percent_of_heat_by_the_lowest_three_branches_in_100_nm_grains": 61, "lattice_thermal_diffusivity_mm2_per_s": 13, "isochoric_heat_capacity_MJ_per_m3_K": 2.02, "heat_carriers": {"median_free_path_nm": null, "median_speed_km_per_s": 3.8, "median_lifetime_ps": null, "percent_of_heat_capacity_that_carries_half_the_heat": null}, "frequency_below_which_heat_is_carried_cm-1": {"50%": 61, "90%": 142}, "percent_of_heat_by_frequency_cm-1": {"0 to 50": 33, "50 to 100": 49, "100 to 150": 8, "150 to 200": 2, "200 to 250": 2, "250 to 300": 1, "300 to 350": 1, "over 350": 4}, "percent_of_heat_by_branch": {"1": 37, "2": 31, "3": 19, "4": 0, "5": 1, "6": 1, "7 to 69": 10}, "modes_that_carry_the_most_heat": [{"branch": 1, "at": "q = (1/7, 1/7, 0)", "equivalent_wavevectors": 12, "frequency_cm-1": 31, "speed_km_per_s": 3.8, "lifetime_ps": null, "percent_of_heat": null}, {"branch": 2, "at": "q = (1/7, 1/7, 0)", "equivalent_wavevectors": 12, "frequency_cm-1": 40, "speed_km_per_s": 4.7, "lifetime_ps": null, "percent_of_heat": null}, {"branch": 3, "at": "q = (1/7, 1/7, 0)", "equivalent_wavevectors": 12, "frequency_cm-1": 68, "speed_km_per_s": 8.2, "lifetime_ps": null, "percent_of_heat": null}, {"branch": 2, "at": "q = (2/7, 1/7, 1/7)", "equivalent_wavevectors": 24, "frequency_cm-1": 62, "speed_km_per_s": 4.2, "lifetime_ps": null, "percent_of_heat": null}, {"branch": 1, "at": "q = (2/7, 1/7, 1/7)", "equivalent_wavevectors": 24, "frequency_cm-1": 57, "speed_km_per_s": 3.8, "lifetime_ps": null, "percent_of_heat": null}, {"branch": 3, "at": "q = (2/7, 0, 0)", "equivalent_wavevectors": 6, "frequency_cm-1": 89, "speed_km_per_s": 7.3, "lifetime_ps": null, "percent_of_heat": null}, {"branch": 3, "at": "q = (2/7, 1/7, 1/7)", "equivalent_wavevectors": 24, "frequency_cm-1": 114, "speed_km_per_s": 6.4, "lifetime_ps": null, "percent_of_heat": null}, {"branch": 1, "at": "q = (3/7, 2/7, 1/7)", "equivalent_wavevectors": 48, "frequency_cm-1": 80, "speed_km_per_s": 3.0, "lifetime_ps": null, "percent_of_heat": null}], "heat_capacity_weighted_anharmonic_linewidth_percent_of_frequency": 0.74, "cubic_forces_at_classical_thermal_displacements_percent_of_harmonic": 12, "four_phonon_percent_of_heat_carrying_phonons_scattering": 3, "tunnelling_percent_of_conductivity": 1}, "structure": {"cell": {"a": 8.31}, "sites": [["Mn", "8c", 0.1669, 0.1669, 0.1669], ["P", "12d", 0.25, 0.5, 0], ["N", "24g", 0.1424, 0.1424, 0.4182], ["S", "2a", 0, 0, 0]], "relaxed_in": "r²SCAN", "starting_structure": "a guess, made by putting other elements into another crystal's structure, and relaxing or resizing it with learned potentials"}, "ground_state": {"method": "r²SCAN", "program": "dft", "energy_above_hull_meV_per_atom": 0, "magnetic_order": "antiferromagnetic"}, "notes_on_the_results": {"notes": ["The isotopes' scattering is by Tamura's formula, with each atom's density of modes from our own sum over 14,492 wavevectors, in place of phono3py's widths.", "The forces are those of the antiferromagnetic state that was calculated, at 0 K. Its spins then have less symmetry than the crystal, so the fit averages the force constants over their domains, and misses the harmonic forces by 1.2%. Heat that the spins carry is left out, and so is their scattering of phonons. That scattering would lower the lattice's part, above all where the spins are disordered. In our test at 300 K, MnF₂, MnO and MnTe, and NiO and Fe₂O₃ with a U, came out at 0.7 to 1.4 times their measured conductivities, but Cr₂O₃ at 3.4 times.", "The conductivity may not be converged, since the mesh of phonons has only 343 wavevectors.", "In a piezoelectric crystal single modes' lifetimes are sensitive to the dynamical quadrupoles, which are left out. So the listed modes have no lifetimes or shares of the heat, and only the speed is given for the carriers.", "The conductivity would be 4% higher without four-phonon scattering, and unchanged in the relaxation-time approximation.", "Our own correction for the longest sound waves, which phono3py's mesh samples poorly, gives 22% of the conductivity.", "The grains' walls are taken to scatter every phonon. The conductivity in grains includes 0.33 W/(m K) of tunnelling, which was calculated again with the walls' scattering added to the modes' widths.", "By the fitted force constants, the lowest optical mode at Γ is 137 cm⁻¹, with 74% of its kinetic energy on Mn, 15% on N and 11% on P; and the lowest mode of the waves that double the cell, at N, is 90 cm⁻¹, moving the atoms mostly across the wavevector, with 52% of its kinetic energy on Mn, 26% on P and 22% on N. A mode can be low because its atoms are heavy, so these shares needn't show which atom is held most loosely.", "A separate calculation of its harmonic spectrum, by frozen waves, found no imaginary mode at its own wavevectors.", "The remaining notes are on the crystal's structure and ground state.", "Without a U, the gap in r²SCAN of a compound with moments on an open d shell can be several times too narrow."]}, "run_times": {"this_property": ["Drawing of randomly displaced supercells: 2 s on 4 vCPUs (AMD EPYC).", "r²SCAN single point, 46 runs (spin-polarised): from 9 s (92 atoms, 2 k-points) to 62 s (115 atoms, 9 k-points) on 16 vCPUs (AMD EPYC), summing to 15 min.", "r²SCAN single point, 6 runs (spin-polarised): from 26 s (92 atoms, 1 k-point) to 31 s (69 atoms, 2 k-points) on 4 vCPUs (AMD EPYC), summing to 2.9 min.", "PBEsol+U single point (23 atoms, 32 k-points, spin-polarised): 20 s on 4 vCPUs (AMD EPYC).", "PBEsol+U single point (23 atoms, 5×5×5 k-mesh, spin-polarised): 14 s on 16 vCPUs (AMD EPYC).", "PBEsol+U relaxation (23 atoms, 32 k-points, spin-polarised, 5 steps): 15 s on 16 vCPUs (AMD EPYC).", "PBEsol+U single point with band energies, 2 runs (23 atoms, 5×5×5 k-mesh, spin-polarised): 20 s (bands at 26 k-points) and 33 s (bands at 54 k-points) on 16 vCPUs (AMD EPYC).", "PBEsol+U DFPT permittivity and Born charges with their ground state (23 atoms, 32 k-points, further k-points of its own for the field's response, spin-polarised): 26 s on 16 vCPUs (AMD EPYC).", "phono3py and FourPhonon, phonon Boltzmann transport with three-phonon scattering and randomly sampled four-phonon processes, after a fit of force constants to given forces (23 atoms, 343 three-phonon q-points): 4.0 min on 16 vCPUs (AMD EPYC).", "Together these used 5.8 vCPU-hours."]}}